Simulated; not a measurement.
{"formula": "C3H10Br3NSn", "space_group": "P2_1", "property": "band gap under pressure", "method": {"name": "r²SCAN+rVV10, from cells of slightly less and more volume with the shape and atoms relaxed, at 0 K", "program": "dft", "known_error": "In our tests of r²SCAN on nine mostly stiff crystals without moments, the gap's dE/d ln V was on average 1.0 eV from the measured one and its dE/dP 7 meV per GPa, though a soft crystal's error per GPa can be many times that."}, "notes": ["Its molecules, chains or layers are only weakly bound to one another, so the modulus, and any slope per GPa, is rough.", "The slopes leave out spin–orbit coupling, which can change them.", "The remaining notes are on the crystal's structure and ground state.", "In a crystal of molecules, the gap in r²SCAN+rVV10 was typically 35 to 45% narrower than by G₀W₀ in our tests.", "With spin–orbit coupling a gap in r²SCAN+rVV10 is usually too narrow, so it needn't be nearer the real one than the gap without."], "values": {"gap_slope_with_pressure_meV_per_GPa": -269, "gap_slope_with_log_volume_eV": 2.9, "least_direct_gap_slope_with_log_volume_eV": 2.9, "hydrostatic_bulk_modulus_GPa": 10.8}, "structure": {"cell": {"a": 6.172, "b": 12.323, "c": 6.41, "beta": 95.9}, "sites": [["N", "2a", 0.0297, -0.0023, 0.0862], ["H", "2a", 0.0816, 0.5521, 0.6328], ["H", "2a", 0.0814, 0.9278, 0.7958], ["H", "2a", 0.0645, 0.1505, 0.9484], ["H", "2a", 0.1682, 0.5008, 0.2003], ["H", "2a", 0.1289, 0.9425, 0.17], ["H", "2a", 0.1384, 0.3707, 0.0792], ["H", "2a", 0.2516, 0.4539, 0.7749], ["H", "2a", 0.2455, 0.5907, 0.8674], ["H", "2a", 0.2187, 0.1316, 0.1981], ["H", "2a", 0.3029, 0.0681, 0.9683], ["Sn", "2a", 0.4278, 0.774, 0.4926], ["C", "2a", 0.0546, 0.4451, 0.1147], ["C", "2a", 0.1512, 0.5255, 0.787], ["C", "2a", 0.1646, 0.0944, 0.0479], ["Br", "2a", -0.0114, 0.7652, 0.4464], ["Br", "2a", 0.423, 0.7893, 0.0731], ["Br", "2a", 0.419, 0.9906, 0.5386]], "relaxed_in": "r²SCAN+rVV10", "starting_structure": "a measured one from the Crystallography Open Database"}, "ground_state": {"method": "r²SCAN+rVV10", "program": "dft", "energy_above_hull_meV_per_atom": 67, "band_gap_eV": 2.81, "band_gap_with_spin_orbit_eV": 2.6, "magnetic_order": "none"}, "notes_on_the_results": {"notes": ["With 2% less and more volume (steps of 0.02 in ln V), and the shape and atoms relaxed, the pressure changes by +0.23 and −0.20 GPa, which is a bulk modulus of 10.8 GPa. Each 1% of volume changes a by 0.31%, b by 0.37% and c by 0.32%, and the angles too.", "The r²SCAN+rVV10 gap changes by −59 meV when squeezed and by +57 meV when stretched, so dE/d ln V is 2.90 eV and dE/dP is −269.3 meV per GPa.", "The gap stays direct, so the least direct gap has nearly the same slope.", "The remaining notes are on the crystal's structure and ground state.", "Its volume ends 7% smaller than in the measured structure from which it began. The calculation leaves out thermal and zero-point expansion."]}, "run_times": {"this_property": ["r²SCAN+rVV10 relaxation in a fixed cell, 7 runs (36 atoms, 84 k-points): from 26 s (2 steps) to 2.4 min (6 steps) on 16 vCPUs, summing to 8.5 min.", "r²SCAN+rVV10 single point with band energies, 3 runs (36 atoms, 18 k-points, bands at 35 k-points): 15 to 25 s each on 16 vCPUs (Intel Xeon), summing to 58 s.", "Together these used 2.5 vCPU-hours."]}}